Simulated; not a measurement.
{"formula": "Na2RhF5", "space_group": "Cmcm", "property": "orbital make-up of the electronic states", "method": {"name": "r²SCAN, with Löwdin's projections of the states", "program": "our DFT code", "known_error": "In our tests on 61 crystals, our DFT code and VASP agreed within 0.05 eV on a centre and 1 point on a share nine times in ten, but another choice of orbitals often changes a share by 10 to 60% of itself, and typically moves a centre by 0.1 eV, or by 0.3 for an early metal's d and 0.7 for a metal's p."}, "notes": ["Our DFT code projects the states on free atoms' orbitals, made orthogonal by Löwdin's method, and our own script averages over energy, so counts and shares are approximate.", "A shell's centre is the mean energy of the middle 80% of its filled states, over all its element's atoms, and its marks are the means around their 10% and 90% points. Its count includes its share of the bonds, so a formally empty shell has one too.", "What a shell has below the lowest energy that is counted, as in the 2s bands of N, O and F, is left out, so its count can be short.", "Energies are from the valence-band top, and states are counted down to −12 eV. A shell may have gaps between its marks, so its centre is a mean and needn't be a level. Weight in a distant band can pull a mark far out, and the centre too.", "The shares of the highest filled and the lowest empty state are means over any states that are degenerate with them. Those within 0.3 eV can differ, since a flatter band nearby can outweigh that state.", "The rest of the states lies in shells that aren't named, such as most elements' outer s, or in no orbital, as between the atoms. Most metals' empty p shells aren't projected on, so their neighbours' counts and shares take in part of that weight."], "caution": "The crystal's structure or ground state is in some doubt; see the notes after the results.", "structure": {"cell": {"a": 3.987, "b": 11.376, "c": 10.675}, "sites": [["Na", "8f", 0, 0.1412, 0.0647], ["Rh", "4c", 0, 0.835, 0.25], ["F", "4c", 0, 0.3107, 0.25], ["F", "8f", 0, 0.0457, 0.6187], ["F", "8f", 0, 0.2821, 0.61]], "relaxed_in": "r²SCAN", "starting_structure": "a calculated one from the Alexandria database"}, "values": {"filled_shells": {"Rh 4d": {"electrons_per_atom": 7.0, "centre_eV": -1.91, "lower_mark_eV": -6.0, "upper_mark_eV": -0.1}, "F 2p": {"electrons_per_atom": 5.7, "centre_eV": -4.16, "lower_mark_eV": -5.9, "upper_mark_eV": -2.6}}, "shares_within_0.3_eV_of_the_valence_band_top_percent": {"Rh 4d": 73, "F 2p": 25, "the rest": 2}, "shares_within_0.3_eV_of_the_conduction_band_bottom_percent": {"Rh 4d": 76, "F 2p": 15, "the rest": 9}, "shares_of_the_highest_filled_state_percent": {"Rh 4d": 72, "F 2p": 27, "the rest": 2}, "shares_of_the_lowest_empty_state_percent": {"Rh 4d": 78, "F 2p": 12, "the rest": 10}}, "ground_state": {"method": "r²SCAN", "program": "our DFT code", "energy_above_hull_meV_per_atom": 59, "magnetic_order": "none"}, "notes_on_the_results": {"notes": ["The remaining notes are on the crystal's structure and ground state.", "In our tests on compounds of Rh, Ir, Pd, Pt or Au with oxygen or a halogen, so narrow a gap in r²SCAN was typically 45 to 65% narrower than HSE06's, which may itself be too wide."]}, "run_times": {"this_property": ["Our DFT code, r²SCAN single point with density of states (16 atoms, 147 k-points, 1,350-point k-mesh for the density of states): 31 s on 16 vCPUs (Intel Xeon)."]}}